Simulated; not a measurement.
{"formula": "CuGe13Si17P", "space_group": "Pm", "property": "plasma frequency and Fermi velocity", "method": {"name": "r²SCAN", "program": "The DFT code and BoltzTraP2 26.3.1", "known_error": "In our tests on 28 metals, its plasma frequencies missed the measured ones by 13% in the median and were mostly too high, most of all in the magnets Fe and FeSn, at 1.7 and 2.6 times the measured."}, "notes": ["BoltzTraP2 interpolated the bands from 624 irreducible k-points. The sums over the Fermi surface are at 300 K, without spin–orbit coupling. The plasma frequency is Drude's, unscreened. All electrons are taken to have one mean free path λ, which isn't calculated. Correlations that make electrons heavier are left out."], "caution": "Some of these results are doubtful; see the notes after them.", "values": {"plasma_frequency_eV": 1.32, "rms_fermi_velocity_1e5_m_per_s": 4.0, "resistivity_times_mean_free_path_1e-16_ohm_m2": 128, "lowest_plasma_frequency_eV": 0.19, "highest_plasma_frequency_eV": 2.1, "resistivity_times_mean_free_path_along_best_axis_1e-16_ohm_m2": 54.7, "resistivity_times_mean_free_path_along_worst_axis_1e-16_ohm_m2": null}, "structure": {"cell": {"a": 5.504, "b": 3.889, "c": 31.248, "beta": 91}, "sites": [["Cu", "1a", 0.007, 0, 0.0023], ["Ge", "1a", -0.0211, 0, 0.2462], ["Ge", "1a", 0.7267, 0, 0.3099], ["Ge", "1a", 0.7515, 0, 0.5604], ["Ge", "1a", 0.7763, 0, 0.8127], ["Ge", "1a", 0.7245, 0, 0.1813], ["Ge", "1a", 0.9926, 0, 0.4954], ["Ge", "1a", 1.0182, 0, 0.7476], ["Ge", "1b", 0.2806, 0.5, 0.7482], ["Ge", "1b", 0.2559, 0.5, 0.4955], ["Ge", "1b", 0.4614, 0.5, 0.1827], ["Ge", "1b", 0.4711, 0.5, 0.057], ["Ge", "1b", 0.5226, 0.5, 0.6832], ["Ge", "1b", 0.5394, 0.5, 0.9373], ["Si", "1a", -0.0105, 0, 0.372], ["Si", "1a", 0.0159, 0, 0.6224], ["Si", "1a", 0.038, 0, 0.8753], ["Si", "1a", 0.7396, 0, 0.4323], ["Si", "1a", 0.7742, 0, 0.6836], ["Si", "1a", 0.7992, 0, 0.9371], ["Si", "1a", 0.9668, 0, 0.1182], ["Si", "1b", 0.2119, 0.5, 0.1188], ["Si", "1b", 0.2324, 0.5, 0.991], ["Si", "1b", 0.2583, 0.5, 0.6212], ["Si", "1b", 0.2339, 0.5, 0.3712], ["Si", "1b", 0.2297, 0.5, 0.2469], ["Si", "1b", 0.2827, 0.5, 0.8733], ["Si", "1b", 0.474, 0.5, 0.3094], ["Si", "1b", 0.4997, 0.5, 0.5598], ["Si", "1b", 0.5245, 0.5, 0.8123], ["Si", "1b", 0.4958, 0.5, 0.432], ["P", "1a", 0.7386, 0, 0.057]], "relaxed_in": "r²SCAN", "starting_structure": "a calculated one from the Open Quantum Materials Database"}, "ground_state": {"method": "r²SCAN", "program": "dft", "energy_above_hull_meV_per_atom": 58, "magnetic_order": "none"}, "notes_on_the_results": {"notes": ["The plasma frequency is 2.10 eV along b, 0.88 along a and 0.19 along c, with a root mean square of 1.32. On their own k-mesh, these sums have 0.087 states per eV and atom at the Fermi level.", "The resistivity times λ is 54.7 × 10⁻¹⁶ Ω m² along b, 204 along a and 3400 along c, with a harmonic mean of 128. A product of over 999 isn't given as a value, since it is only rough, and the k-mesh's noise can make it far too low.", "A plasma frequency under 0.2 eV may be mostly the k-mesh's noise."]}, "run_times": {"this_property": ["r²SCAN single point with band energies, 7 runs (32 atoms, 60 k-points): from 31 s (bands at 35 k-points) to 6.6 min (bands at 320 k-points) on 16 vCPUs, summing to 20 min.", "BoltzTraP2, band interpolation and Boltzmann transport, 4 runs (32 atoms, 7 bands): from 3 s (35 irreducible k-points) to 4 s (624 irreducible k-points) on 4 vCPUs (AMD EPYC), summing to 13 s.", "Together these used 5.3 vCPU-hours."]}}